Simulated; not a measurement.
{"material": "P6/mmm NbB₂(10-11) on R-3m PtCoO₂(01-12)", "family": "joints between two conductors", "design": {"substrate": "PtCoO2", "film": "NbB2", "fit": 1}, "method": "One abrupt interface between two stoichiometric slabs in vacuum, at 0 K, with the film strained to the substrate. Indices are on the axes of each space group's standard setting. Each crystal was relaxed beforehand in r²SCAN+rVV10 in VASP. The learned potential PET-MAD ranked its faces and endings, and with D3 chose the arrangement, and but for magnetic metals and some other magnets set the film's thinning and inner displacements and each slab's far face, which DFT holds as they are. r²SCAN+rVV10 in our DFT code (PAW, 480 eV, dipole correction) relaxed up to 6 Å on each side of the interface, and the same atoms of each slab alone, for up to three pairs of endings. The values are those of the pair with the highest work of separation less the cost of its two cuts, which is the potential's less what the bare slabs gain in DFT.", "check_against_measurements": {"summary": "The works were compared with published values for 30 pairs. The 6 pairs of solid elements, whose values rest on estimated surface energies, were 0.27 J/m² off (root mean square), but the 24 of a metal on a carbide, nitride or boride, mostly measured as liquid drops and then raised by 28% (the median by which the solid metals' calculated surface energies exceed their liquids' measured surface tensions), were 1.3 J/m² too high on average, and their differences hardly beat predicting none (1.15 against 1.26 J/m²). The work functions of 41 faces, nearly all of elements, were 0.31 eV off, and 0.11 eV too low on average. Works between other compounds, and the distance, are unchecked. About a fifth of the library was added after this comparison: most of its magnets, ordered alloys and semimetals, every crystal of over 24 atoms, and those with Pr, Nd or a noble gas.", "properties": {"work of separation": {"bar": "missed, with an error in a change of 1.18 J/m², against a bar of 0.45 and 1.44 for predicting no change", "least_change_taken_as_resolved": "1.45 J/m²"}, "contact potential": {"bar": "missed, with an error in a change of 0.41 eV, against a bar of 0.30 and 0.82 for predicting no change", "least_change_taken_as_resolved": "0.45 eV"}}}, "warnings": ["Nothing tests how far the two crystals would react in time, or whether this interface could be grown. Other faces, endings or oxygen contents can give very different values."], "substrate": {"formula": "PtCoO2", "space_group": "R-3m", "lattice_lengths_A": [2.815, 2.815, 17.819], "face": "(01-12)", "cells_in_the_ending": 1, "outer_planes_before_relaxing": "O, PtCo at 0.5 Å, O at 1.1 Å, O at 2.4 Å", "on_the_relaxed_bare_face": "each element's outermost atom lies at a depth of 0.0 Å for O, 0.5 Å for Co and 0.6 Å for Pt", "bare_work_function_eV": 5.08}, "film": {"formula": "NbB2", "space_group": "P6/mmm", "lattice_lengths_A": [3.098, 3.098, 3.32], "face": "(10-11)", "cells_in_the_ending": 1, "outer_planes_before_relaxing": "B, Nb at 0.3 Å, B at 0.7 Å, B at 2.1 Å", "on_the_relaxed_bare_face": "each element's outermost atom lies at a depth of 0.0 Å for B and 0.4 Å for Nb", "note": "The lattice lengths are the unstrained crystal's, and the bare levels the strained film's.", "bare_work_function_eV": 4.41}, "fit": "4 cells of NbB₂(10-11) on 3 of PtCoO₂(01-12), with [1-210] along [01-1-1], in 52.0 Å² and 132 atoms; the film is strained by −0.6% and −1.1% in the plane and +0.4% along its normal", "values": {"work_of_separation_J_per_m2": 2.23, "shortest_distance_across_A": 1.49, "contact_potential_eV": -0.67}, "standard_errors": {}, "definitions": {"work_of_separation_J_per_m2": "The energy to part the interface into two relaxed slabs, with the film still strained.", "shortest_distance_across_A": "The shortest distance between an atom of the substrate and one of the film.", "contact_potential_eV": "The film's work function less the substrate's, on the bare faces that join."}, "search": ["the learned potential PET-MAD, with D3's dispersion, relaxed 32 placings, and has a work of separation of 2.70 J/m² for this one", "PtCoO₂ ends, before relaxing and in one cell of its face, in O, PtCo at 0.5 Å, O at 1.1 Å, O at 2.4 Å", "NbB₂ ends, before relaxing and in one cell of its face, in B, Nb at 0.3 Å, B at 0.7 Å, B at 2.1 Å"], "other_endings": [], "bonding": "shortest distance across 1.49 Å (B–O, the film's atom first); contacts within 1.17 times their covalent radii and 0.7 Å of both atoms' shortest: B–O 1.9 per nm² at 1.49 Å, B–Co 1.9 per nm² at 2.11 Å, Nb–O 3.8 per nm² at 2.12–2.39 Å, B–Pt 3.8 per nm² at 2.37–2.53 Å, Nb–Co 3.8 per nm² at 2.62–3.16 Å, Nb–Pt 3.8 per nm² at 2.73–2.92 Å", "structure": {"cell_A": [[0.0, 6.158, 0.0], [-8.446, 0.0, 0.0], [0.0, 0.0, 38.4]], "symbols": "O Co Pt O O Co Pt O O Co Pt O O Co Pt O O Co Pt O O Co Pt O O Co Pt O O Co Pt O O Co Pt O O Co Pt O O Co Pt O O Co Pt O O Co Pt O O Co Pt O O Co Pt O B Nb B B Nb B B Nb B B Nb B B Nb B B Nb B B Nb B B Nb B B Nb B B Nb B B Nb B B Nb B B Nb B B Nb B B Nb B B Nb B B Nb B B Nb B B Nb B B Nb B B Nb B B Nb B B Nb B B Nb B", "substrate_atoms": 60, "positions_from_the_learned_potential_A": [[-4.22, 2.41, 7.69], [-5.63, 3.49, 8.2], [-4.22, 0.53, 8.25], [-4.22, 4.72, 8.66], [-5.63, 3.09, 10.01], [-4.22, 4.24, 10.51], [-5.63, 1.15, 10.55], [-5.63, 5.38, 11.04], [-4.22, 3.73, 12.33], [-5.63, 4.87, 12.86], [-4.22, 1.79, 12.86], [-4.22, 6.02, 13.37], [-5.62, 4.38, 14.67], [-4.21, 5.53, 15.19], [-5.62, 2.44, 15.16], [-5.62, 0.52, 15.65], [-4.2, 5.05, 17.0], [-5.61, 6.12, 17.52], [-4.25, 3.18, 17.58], [-4.27, 1.18, 18.11], [-1.41, 2.41, 7.69], [-2.81, 3.49, 8.2], [-1.41, 0.53, 8.25], [-1.41, 4.72, 8.66], [-2.81, 3.09, 10.01], [-1.41, 4.24, 10.51], [-2.82, 1.15, 10.55], [-2.81, 5.38, 11.04], [-1.41, 3.73, 12.33], [-2.82, 4.87, 12.86], [-1.41, 1.79, 12.86], [-1.41, 6.02, 13.39], [-2.81, 4.38, 14.68], [-1.4, 5.52, 15.22], [-2.81, 2.45, 15.22], [-2.82, 0.52, 15.73], [-1.39, 5.01, 17.08], [-2.81, 6.14, 17.6], [-1.4, 3.07, 17.6], [-1.44, 1.13, 18.03], [-7.04, 2.41, 7.69], [-8.44, 3.49, 8.2], [-7.04, 0.53, 8.25], [-7.04, 4.72, 8.66], [-8.45, 3.09, 10.01], [-7.04, 4.24, 10.51], [-0.0, 1.15, 10.55], [-8.45, 5.38, 11.04], [-7.04, 3.73, 12.33], [0.0, 4.87, 12.86], [-7.04, 1.79, 12.86], [-7.04, 6.02, 13.38], [-0.01, 4.37, 14.68], [-7.04, 5.52, 15.2], [-0.02, 2.42, 15.17], [-8.44, 0.51, 15.73], [-7.04, 4.99, 17.05], [-8.43, 6.15, 17.65], [-7.04, 3.02, 17.47], [-6.94, 1.06, 18.1], [-8.2, 2.8, 30.71], [-6.43, 1.26, 30.31], [-0.38, 1.26, 30.3], [-1.47, 1.26, 28.66], [-8.1, 2.8, 28.3], [-2.05, 2.8, 27.97], [-7.39, 1.26, 26.57], [-1.33, 1.26, 26.22], [-7.94, 2.8, 25.87], [-0.6, 2.8, 24.48], [-7.21, 1.27, 24.14], [-1.15, 1.26, 23.79], [-6.48, 2.81, 22.4], [-0.43, 2.81, 22.07], [-7.04, 1.28, 21.69], [-8.21, 1.31, 20.32], [-6.34, 2.82, 20.02], [-0.23, 2.87, 19.57], [-3.98, 4.34, 30.71], [-2.21, 2.8, 30.31], [-4.61, 2.8, 30.3], [-5.7, 2.8, 28.66], [-3.88, 4.34, 28.3], [-6.27, 4.34, 27.97], [-3.17, 2.8, 26.57], [-5.56, 2.8, 26.22], [-3.71, 4.34, 25.87], [-4.83, 4.34, 24.48], [-2.98, 2.81, 24.14], [-5.37, 2.8, 23.78], [-2.26, 4.34, 22.37], [-4.64, 4.33, 22.05], [-2.81, 2.79, 21.69], [-3.93, 2.78, 20.27], [-2.15, 4.36, 20.0], [-4.52, 4.3, 19.61], [-8.2, 5.88, 30.71], [-6.43, 4.34, 30.31], [-0.38, 4.34, 30.3], [-1.47, 4.34, 28.66], [-8.1, 5.88, 28.3], [-2.05, 5.88, 27.97], [-7.39, 4.34, 26.57], [-1.33, 4.34, 26.22], [-7.94, 5.88, 25.87], [-0.6, 5.88, 24.48], [-7.21, 4.35, 24.14], [-1.15, 4.34, 23.79], [-6.48, 5.89, 22.37], [-0.44, 5.89, 22.07], [-7.03, 4.35, 21.69], [-8.16, 4.35, 20.28], [-6.38, 5.92, 19.96], [-0.25, 5.87, 19.71], [-3.98, 1.26, 30.71], [-2.21, 5.88, 30.31], [-4.61, 5.88, 30.3], [-5.7, 5.88, 28.66], [-3.88, 1.26, 28.3], [-6.27, 1.26, 27.97], [-3.17, 5.88, 26.57], [-5.56, 5.88, 26.22], [-3.71, 1.26, 25.87], [-4.83, 1.26, 24.48], [-2.98, 5.88, 24.14], [-5.37, 5.88, 23.78], [-2.26, 1.26, 22.41], [-4.65, 1.26, 22.06], [-2.83, 5.88, 21.69], [-3.95, 5.84, 20.23], [-2.08, 1.24, 20.02], [-4.43, 1.24, 19.56]], "relaxed_positions_A": [[-4.22, 2.41, 7.69], [-5.63, 3.49, 8.2], [-4.22, 0.53, 8.25], [-4.22, 4.72, 8.66], [-5.63, 3.09, 10.01], [-4.22, 4.24, 10.51], [-5.63, 1.15, 10.55], [-5.63, 5.38, 11.04], [-4.22, 3.73, 12.33], [-5.63, 4.87, 12.86], [-4.22, 1.79, 12.86], [-4.22, 6.02, 13.36], [-5.63, 4.36, 14.67], [-4.22, 5.52, 15.18], [-5.64, 2.42, 15.15], [-5.64, 0.5, 15.67], [-4.21, 5.01, 16.96], [-5.61, 6.08, 17.53], [-4.26, 3.12, 17.46], [-4.27, 1.16, 18.05], [-1.41, 2.41, 7.69], [-2.81, 3.49, 8.2], [-1.41, 0.53, 8.25], [-1.41, 4.72, 8.66], [-2.81, 3.09, 10.01], [-1.41, 4.24, 10.51], [-2.82, 1.15, 10.55], [-2.81, 5.38, 11.04], [-1.41, 3.73, 12.33], [-2.82, 4.87, 12.86], [-1.41, 1.79, 12.86], [-1.41, 6.02, 13.39], [-2.81, 4.37, 14.68], [-1.4, 5.51, 15.23], [-2.81, 2.44, 15.2], [-2.81, 0.51, 15.72], [-1.4, 5.0, 17.07], [-2.82, 6.12, 17.58], [-1.41, 3.05, 17.57], [-1.48, 1.13, 18.05], [-7.04, 2.41, 7.69], [-8.44, 3.49, 8.2], [-7.04, 0.53, 8.25], [-7.04, 4.72, 8.66], [-8.45, 3.09, 10.01], [-7.04, 4.24, 10.51], [-0.0, 1.15, 10.55], [-8.45, 5.38, 11.04], [-7.04, 3.73, 12.33], [0.0, 4.87, 12.86], [-7.04, 1.79, 12.86], [-7.04, 6.02, 13.38], [-0.01, 4.35, 14.67], [-7.05, 5.5, 15.21], [-0.02, 2.4, 15.16], [-8.45, 0.49, 15.73], [-7.06, 4.95, 17.04], [-8.44, 6.14, 17.67], [-7.03, 2.97, 17.49], [-6.94, 1.04, 18.1], [-8.13, 2.83, 30.8], [-6.35, 1.29, 30.4], [-0.31, 1.29, 30.39], [-1.4, 1.29, 28.75], [-8.03, 2.83, 28.39], [-1.97, 2.83, 28.06], [-7.32, 1.29, 26.66], [-1.26, 1.29, 26.31], [-7.86, 2.83, 25.96], [-0.53, 2.83, 24.57], [-7.15, 1.29, 24.23], [-1.09, 1.29, 23.86], [-6.45, 2.83, 22.48], [-0.4, 2.83, 22.15], [-7.01, 1.31, 21.75], [-8.17, 1.33, 20.37], [-6.3, 2.85, 20.12], [-0.18, 2.88, 19.6], [-3.9, 4.37, 30.8], [-2.13, 2.83, 30.4], [-4.53, 2.83, 30.39], [-5.62, 2.83, 28.75], [-3.8, 4.37, 28.39], [-6.19, 4.37, 28.06], [-3.09, 2.83, 26.66], [-5.48, 2.83, 26.31], [-3.64, 4.37, 25.96], [-4.75, 4.37, 24.57], [-2.93, 2.84, 24.23], [-5.31, 2.83, 23.87], [-2.23, 4.36, 22.45], [-4.61, 4.36, 22.12], [-2.8, 2.81, 21.74], [-3.9, 2.79, 20.25], [-2.1, 4.35, 20.1], [-4.5, 4.34, 19.66], [-8.13, 5.91, 30.8], [-6.35, 4.37, 30.4], [-0.31, 4.37, 30.39], [-1.4, 4.37, 28.75], [-8.03, 5.91, 28.39], [-1.97, 5.91, 28.06], [-7.32, 4.37, 26.66], [-1.26, 4.37, 26.31], [-7.86, 5.91, 25.96], [-0.53, 5.91, 24.57], [-7.15, 4.36, 24.24], [-1.09, 4.37, 23.86], [-6.45, 5.91, 22.45], [-0.42, 5.91, 22.12], [-7.0, 4.37, 21.75], [-8.12, 4.37, 20.3], [-6.32, 5.97, 20.05], [-0.22, 5.88, 19.75], [-3.9, 1.29, 30.8], [-2.13, 5.91, 30.4], [-4.53, 5.91, 30.39], [-5.62, 5.91, 28.75], [-3.8, 1.29, 28.39], [-6.19, 1.29, 28.06], [-3.09, 5.91, 26.66], [-5.48, 5.91, 26.31], [-3.64, 1.29, 25.96], [-4.75, 1.29, 24.57], [-2.92, 5.9, 24.23], [-5.32, 5.9, 23.86], [-2.25, 1.28, 22.49], [-4.62, 1.29, 22.19], [-2.81, 5.91, 21.74], [-3.91, 5.89, 20.24], [-2.04, 1.26, 20.09], [-4.38, 1.26, 19.53]], "largest_force_eV_per_A": 0.052}, "run_times": ["structure search with the learned potential PET-MAD and D3 (132 atoms): 258 s on 16 vCPUs (AMD EPYC).", "r²SCAN+rVV10 relaxation of a slab in our DFT code, 3 runs (60 to 132 atoms): 38 to 331 s each on 16 vCPUs (AMD EPYC).", "r²SCAN+rVV10 single point of a slab in our DFT code, 3 runs (60 to 132 atoms): 25 to 221 s each on 16 vCPUs (AMD EPYC)."]}